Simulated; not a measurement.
{"formula": "MgHf3", "space_group": "I4/mmm", "property": "optical response and colour of a metal", "method": {"name": "r²SCAN", "program": "dft", "known_error": "In our tests on 21 metals, its reflectance near 633 nm missed the measured one by 4 percentage points in the median, but by 19 to 28 in copper, TiN and AuAl₂, and in an earlier test by 38 in VN."}, "notes": ["The spectrum is that of independent particles, without local fields or spin–orbit coupling. The free electrons' damping isn't calculated, but taken as 0.1 eV. The transitions between bands are smeared by 0.1 eV, and their lifetimes, which would smooth peaks and dips, are left out.", "A reflectance is a flat surface's at normal incidence, and the colour is that of its mirror reflection in daylight. They and ε are means over polarisations. The film is free-standing and has that mean ε, and the sunlight is AM1.5G. The sphere is far smaller than the wavelength, and a value for a range is a mean over photon energy.", "The lowest plasmon is taken as the first energy at which ε₁ rises through zero with an ε₂ under 2, or under 5 if that zero is sharp. The strongest peak of energy loss can lie far higher."], "values": {"unscreened_plasma_energy_of_free_electrons_eV": 2.39, "polarisation_of_plasmon_and_onset": "none, as they are those of the mean ε", "lowest_plasmon_eV": 7.23, "interband_onset_eV": null, "reflectance_percent": {"450 nm": 54, "550 nm": 58, "633 nm": 56, "650 nm": 57}, "permittivity_at_633_nm": {"ε1": -2.1, "ε2": 21}, "interband_ε2": {"0.5 eV": 79, "0.75 eV": 60, "1 eV": 51, "1.25 eV": 38, "1.5 eV": 31, "2 eV": 21, "3 eV": 13, "5 eV": 6.2}, "plasmonic_quality_−ε1/ε2_at_633_nm": 0.1, "colour_CIELAB": {"L*": 80, "a*": -2, "b*": 3, "C*": 4}, "sunlight_absorbed_by_an_opaque_piece_percent": 39, "daylight_through_a_10_nm_film_percent": 21, "width_of_hyperbolic_range_eV": 0.0, "absorption_of_a_small_sphere_in_water_um2_per_um3": {"400 to 700 nm": 16, "700 to 1350 nm": 4.3}, "mean_interband_ε2_from_800_to_2500_nm": 50}, "structure": {"cell": {"a": 4.388, "c": 8.992}, "sites": [["Mg", "2a", 0, 0, 0], ["Hf", "2b", 0, 0, 0.5], ["Hf", "4d", 0, 0.5, 0.25]], "relaxed_in": "r²SCAN", "starting_structure": "a calculated one from the Materials Project"}, "ground_state": {"method": "r²SCAN", "program": "dft", "energy_above_hull_meV_per_atom": 102, "magnetic_order": "none"}, "notes_on_the_results": {"notes": ["The mean ε₁ first rises through zero at 0.21 eV, but with an ε₂ of 155 that is too damped to count as a plasmon. The lowest zero that is sharp, or has little loss, is the plasmon at 7.23 eV. By axis, the lowest plasmons are: 7.16 eV (a zero at 0.21 eV is too damped) across c and 7.32 eV (a zero at 0.20 eV is too damped) along c.", "The mean ε₂ of the transitions between bands is already over 1 at 0.3 eV, the lowest energy that is looked at, so no onset is given. A clear window, in which it stays under 1 just above the plasmon, is looked for only where the plasmon lies under 5 eV.", "At 633 nm, by axis, ε is −4.0 + 21i across c and 1.9 + 21i along c. Depending on the polarisation, it reflects 58% across c and 53% along c, a contrast of 5 points.", "The absorption of a small sphere of it in water has no strong, clear peak between 0.5 and 5 eV, but rises to 88 μm² per μm³ by 5 eV. The sphere's plasmon needs ε₁ near −3.5 and a small ε₂.", "From 1.82 eV to 2.30 eV, ε₁ is negative for one polarisation and positive for another, and that is the widest of several such stretches. But to count as hyperbolic it has to be larger in size than ε₂ in both, and no such range is 0.05 eV wide. Within that stretch it comes nearest at 2.12 eV, where ε is −4.5 + 21i across c and 3.2 + 22i along c."]}, "run_times": {"this_property": ["r²SCAN single point with independent-particle optics (4 atoms, 800 k-points, 400-point k-mesh for the optics, 86 bands, k·p interpolation between the k-points): 47 s on 4 vCPUs (Intel Xeon)."]}}